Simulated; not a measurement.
{"formula": "YFeAl4", "space_group": "Pmma", "property": "magnetic ordering temperature, exchange couplings and magnons", "method": {"name": "r²SCAN linear response, with a classical Monte Carlo", "program": "The DFT code and UppASD 6.0.2"}, "notes": ["The spins are turned slightly, with all the electrons free to relax, and the energy is mapped on E = −Σ J e·e over pairs of unit vectors, so a positive J favours parallel spins.", "The Curie–Weiss temperature is much rougher than an ordering temperature, and can have the wrong sign where couplings compete.", "A coupling's neighbours are the number of such pairs that an atom of its first site has, on average.", "The remaining notes are on the crystal's structure and ground state.", "r²SCAN puts the magnetic metals Cr, Fe and Co too low in energy beside many of their compounds, so one that has been made can seem unstable, most of all where that element is among its competing phases.", "r²SCAN can give a metal moments that are too large, or that the real one lacks, and can choose the wrong order."], "caution": "Some of these results are doubtful; see the notes after them.", "values": {"neel_temperature_K": 383, "mean_field_temperature_K": 475, "curie_weiss_temperature_K": -176, "model_keeps_the_order": true, "magnon_bandwidth_meV": 351, "fastest_magnon_speed_km_per_s": 140, "slowest_magnon_speed_km_per_s": 100, "mean_spins_with_what_they_induce_μB": {"Fe": 0.87}, "chief_couplings": [{"pair": "Fe–Fe", "distance_Å": 4.0, "neighbours": 2, "spins": "opposed", "J_meV": -12.1}, {"pair": "Fe–Fe", "distance_Å": 4.61, "neighbours": 2, "spins": "parallel", "J_meV": 12.7}, {"pair": "Fe–Fe", "distance_Å": 6.1, "neighbours": 4, "spins": "opposed", "J_meV": -10.3}, {"pair": "Fe–Fe", "distance_Å": 6.73, "neighbours": 2, "spins": "parallel", "J_meV": 3.3}, {"pair": "Fe–Fe", "distance_Å": 6.92, "neighbours": 4, "spins": "opposed", "J_meV": -3.2}, {"pair": "Fe–Fe", "distance_Å": 7.64, "neighbours": 2, "spins": "parallel", "J_meV": 3.4}]}, "structure": {"cell": {"a": 7.636, "b": 4.003, "c": 6.734}, "sites": [["Y", "2e", 0.25, 0, 0.3786], ["Fe", "2e", 0.25, 0, 0.8085], ["Al", "2a", 0, 0, 0], ["Al", "2f", 0.25, 0.5, 0.0404], ["Al", "4j", 0.0694, 0.5, 0.6943]], "relaxed_in": "r²SCAN", "starting_structure": "a calculated one from the Alexandria database"}, "ground_state": {"method": "r²SCAN", "program": "dft", "energy_above_hull_meV_per_atom": 42, "magnetic_order": "antiferromagnetic"}, "notes_on_the_results": {"notes": ["The state that began with all its spins parallel has moments of quite other sizes, and lies 33 meV per spin above this order in r²SCAN, which is far less than in the model. So its spins don't follow the model, and none of these values can be relied on.", "In this calculation it is a metal.", "All of one atom's couplings add up to: Fe +123 meV. In such a sum each counts as positive where it favours this order. The model fades them out between 12 and 24 Å, and each sum is of the faded ones, though the chief couplings are given whole. In the model, parallel spins lie 84 meV per spin above this order, with the structure held.", "In the model this order is stable against every small turn, so no spiral, canting or other order lies lower.", "Moments this small change their size as they turn, which the model leaves out, so the temperatures may be wrong by a factor of two or more.", "The magnons are from linear spin-wave theory without anisotropy. The higher magnons would be broadened by the electrons' spin flips. The model holds these small moments at a fixed size, so its magnons may be far off.", "The response is on a k-mesh of 250 points, with a smearing of 0.1 eV.", "A metal's distant couplings converge slowly. In our test on 142 metals of up to 16 atoms, by the force theorem, a k-mesh 1.5 times as fine, with the couplings faded out by 36 Å, changed the mean-field temperature by a median 1%. It changed those stiffnesses and magnon speeds that we would give as values by a median 3%, and one in ten by over 14%, and it reversed the order's stability against small turns in 9 of the metals."]}, "run_times": {"this_property": ["r²SCAN single point (24 atoms, 36 k-points, spin-polarised, light settings): 14 s on 4 vCPUs (AMD EPYC).", "r²SCAN single point with exchange couplings (24 atoms, 250 k-points, spin-polarised): 8.6 min on 16 vCPUs (Intel Xeon).", "UppASD, classical Heisenberg Monte Carlo temperature scan with the model's ground state and spin waves (4 spins and 1,112 couplings per cell, supercells of some thousands of spins): 4.4 min on 2 vCPUs (AMD EPYC).", "Together these used 2.5 vCPU-hours."]}}